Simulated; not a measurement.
{"film": "amorphous In–Ga–Zn oxide (In:Ga:Zn = 4:1:1)", "defect": "one added Cl", "series": "Added Cl atoms in amorphous In–Ga–Zn oxide (In:Ga:Zn = 4:1:1), from site to site", "method": "Plane-wave PAW DFT in our DFT code, at the one k-point (¼, ¼, ¼) and at the film's own fixed lattice. r²SCAN found the structures, with the middle of a smooth cutoff at 330 eV in the searches and then at 540 eV. HSE06, DD-PBE0 and HISS are single points at those structures, at 510 eV. DD-PBE0 has 1/ε∞ = 0.257 of exact exchange, by the film's calculated ε∞, and HISS is a double range-separated hybrid. An even number of electrons was relaxed without spin, and then tested for a lower magnetic state in r²SCAN, but not in the hybrids. \"HSE06, relaxed\" is no single point, but has each structure converged again in HSE06. At each charge DFT relaxed starting structures about the site. Where a first round of those gave a form of the wanted sort, with an even number of electrons, a learned potential proposed more. The lowest form of that sort was taken, which needn't be the lowest in the cell. Where hops were searched, it then settled, step by step, into any lower minimum that it reaches with its charge kept, either over less than 0.2 eV or, if that minimum is no hop away, by a way no higher than its lowest hop. The film wasn't annealed about it. Only the ion Cl⁻ was searched, between the film's atoms or in the place of an O that it pushes out. The first starts lay within about 3.5 Å of the chosen O, and were followed wherever they relaxed to. A formation energy has the Fermi level at the same method's conduction edge, counts Cl from ½Cl₂ at rest, and has Kumagai and Oba's correction for a charge's images. The edges are from a 2×2×2 mesh through Γ. Electrons that spread over more than a quarter of the atoms are the band's, and give no value. Atoms' charges and spins, lengths and harmonic wavenumbers are r²SCAN's, the last with all but the defect's own atoms held. A free energy adds the ideal gases, those atoms' modes and an O₂'s spin states, less the chosen O's three modes for each O of the film that those atoms include or replace, and no other change in the film's vibrations or edges. To see whether the glass itself had relaxed, each of r²SCAN's forms was undone and relaxed, which can miss a gain. A form one hop away wasn't, and may include one. It's the end of a hop that was recorded, and others may end lower. In, Ga and Zn count as bonded to O, F or N within 2.65, 2.35 and 2.5 Å, and to Cl within 0.35 more. Two anions are bonded within 2.1 Å, or 2.3 with Cl. A metal's count of O leaves out an added O₂. Its bond to O is broken or made if it passes that length by 0.15 Å on both sides. Coordinates are in Å from the middle of the defect's anions, or from the O that has most of a lone hole, as are a form's distances to the chosen site and to other forms. The film's change leaves out any atom that is added or taken out, with its bonds.", "film's_making": "The film is modelled by 7 cubic, periodic and stoichiometric cells of 174 atoms, with no surface and no hydrogen of their own. A learned potential cooled each from a melt, at 10 K/ps from 1,900 to 700 K, at no pressure. 1 more of this film's cells was dropped for beginning to crystallise. r²SCAN relaxed the cells to zero pressure, though a cube keeps a shear stress of about 1 GPa, and aged them: it put a vacancy (neutral, and +2) or a proton at each O, or a hydride beside each metal atom, relaxed, undid that and relaxed again, and kept any form that was over 0.04 eV lower with no O–O or metal–metal bond. A wider search can still find lower ones. A sputtered or ALD film isn't made so, and its structure may differ.", "known_errors": "At 30 sites of ten such defects in three compositions, r²SCAN's search was repeated with up to twice the starts and other random shakes. Of their 55 forms, 51 kept their energy within 0.05 eV. The other four differed by 0.3 to 0.5 eV (20 to 35% of r²SCAN's mean gap), two each way, so a search can miss a lower form. In cells four times as large, relaxed again in r²SCAN at the lower cutoff and with no new search, 55 formation energies moved by 0.13 eV, and 39 levels by 0.12 (root mean squares; both about 9% of that gap). Those of charged added O, of two holes and of two trapped electrons moved by up to 0.5. At the same structures, 16 r²SCAN levels differed in VASP by 0.04 eV, and 47 formation energies by 0.08 (root mean squares; 3 and 6% of that gap).", "lab_check": "No energy or level of this defect in an amorphous film was compared with a measurement, so those and their trends with composition are unchecked. In crystals, the enthalpies of making ZnCl₂, GaCl₃ and InCl₃ from their metals' oxides and Cl₂, with O₂ given off, were compared with measured ones, at 298 K and with r²SCAN's harmonic modes. HSE06's were 0.06 eV off for each Cl (a root mean square; 25% of these small enthalpies), within our bar of 0.2 eV, r²SCAN's 28%, DD-PBE0's 24% and HISS's 9%. HSE06's changes between metals were off by 12% of the measured changes, within our bar of 50%. None has dispersion, which would lower these open crystals, so errors may cancel there. HSE06's gap of amorphous InGaZnO₄ is 21% under measured ones, and DD-PBE0's and HISS's are 8 to 9% over.", "cell": {"atoms": "In48 Ga12 Zn12 O102", "side_Å": 13.17, "film's_density_g/cm³": 6.37}, "site": "cell 5, site 103, an O that was chosen at random, apart from its cell's others", "cell's_gap_eV": {"r²SCAN": 1.22, "HSE06": 2.22, "DD-PBE0": 2.98, "HISS": 3.11, "HSE06, relaxed": 2.3}, "calculated_static_permittivity_in_the_correction": 14.0, "charges": [{"charge": "−1", "starting_structures": "54", "it_is": "a chloride ion", "its_anions": [{"atom": "Cl", "its_metals_(and_how_many_O_each_has)": "Ga at 2.57 Å (4 O), Zn at 2.72 Å (4 O), Zn at 2.82 Å (4 O), In at 2.82 Å (5 O)", "Bader_charge_e": -0.71}], "from_the_chosen_site_Å": 4.91, "film's_change": {"furthest_move": "O by 1.23 Å", "move_over_0.5_Å": "2 O", "bonds_broken": "2 In–O", "bonds_made": "1 In–O and 1 Zn–O"}, "atoms_within_3.5_Å_xyz": "Cl 0.00 0.00 0.00; Ga 2.49 0.65 -0.10; Zn -0.88 -1.11 2.32; Zn -0.69 2.28 1.50; In 0.75 -0.93 -2.56; O -0.92 -2.58 1.11; O 2.56 -0.40 -1.61; O -1.49 0.82 2.54; O 1.92 2.39 -0.13; In 0.45 2.52 -1.71; O -0.17 0.93 -2.95; In -2.28 -2.07 -0.42; O -1.05 2.91 -0.28; O 2.86 -0.42 1.35; O -1.06 -2.09 -2.17; O -2.82 0.94 -1.73", "its_own_atoms'_wavenumbers_cm⁻¹": [209, 179, 155], "formation_energy_eV": {"r²SCAN": -0.85, "HSE06": -0.58, "DD-PBE0": -0.93, "HISS": -0.99, "HSE06, relaxed": -0.62}, "of_which_the_images'_correction_in_r²SCAN_eV": 0.07, "to_add_for_a_free_energy_eV": {"against": "1 bar of Cl₂", "100 °C": 0.33}}], "note_on_the_runs": "A run of rough relaxations has up to four, with the time of all and the steps of the longest.", "run_times": ["rough r²SCAN relaxations of a search, in our DFT code, 16 runs (174 to 175 atoms): 90 to 1,303 s each on 4 vCPUs (AMD EPYC, Intel Xeon).", "relaxations with a learned potential, and not DFT (175 atoms): 9 s on one shared H100.", "r²SCAN relaxation and single point, in our DFT code (175 atoms): 306 s on 8 vCPUs (Intel Xeon).", "single points in HSE06, DD-PBE0, HISS, with the search for lower states, in our DFT code (175 atoms): 56 s on one H100.", "HSE06 relaxation and single point, in our DFT code (175 atoms): 25 s on one H100.", "r²SCAN force constants by finite differences, in our DFT code, 2 runs (174 to 175 atoms): 250 to 324 s each on 8 vCPUs (AMD EPYC).", "the molecule Cl₂ in each method, with its modes, in our DFT code (2 atoms): 248 s on 8 vCPUs (Intel Xeon).", "rough r²SCAN relaxations of a search, in our DFT code (174 atoms): 53 s on 8 vCPUs (AMD EPYC).", "r²SCAN relaxation and single point, in our DFT code (174 atoms): 18 s on one H200.", "single points in HSE06, DD-PBE0, HISS, with the search for lower states, in our DFT code (174 atoms): 40 s on one H200.", "HSE06 relaxation and single point, in our DFT code (174 atoms): 23 s on one H200.", "single points in r²SCAN, HSE06, DD-PBE0, HISS, with the search for lower states, in our DFT code (174 atoms): 136 s on one H200.", "single points in HSE06, with the search for lower states, in our DFT code (174 atoms): 39 s on one H200."]}